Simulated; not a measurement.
{"material": "amorphous Hf₅₈Nb₂₀Y₁₂La₁₀ oxide", "family": "amorphous high-κ oxides", "design": {"base": "Hf", "second": "Nb", "second_percent": 20, "third": "Y", "third_percent": 12, "fourth": "La", "fourth_percent": 10, "nitrogen": 0}, "nominal_atomic_percent": {"Hf": 19.4, "La": 3.34, "Nb": 6.69, "O": 66.56, "Y": 4.01}, "method": "One cell of this glass, which learned potentials quenched from the melt and DFT then relaxed. One cell's values scatter about the glass's. Springs kept the hot anions from pairing. So fast a quench leaves more disorder than a real glass has, and the composition may really crystallise or unmix. VASP then calculated the cells in r²SCAN+rVV10 at one k-point, without spin. A cell counts as relaxed if no force is over 0.15 eV/Å. A learned potential proposes how the ions follow a strain or a field, and directions in which it slides are pinned. That can leave one cell's modulus a fifth too high. The moduli are Voigt's averages, an upper bound. Neighbours are counted within 1.32 times the cation's usual distance to its three nearest anions, and their means are over the cations. The mean bond length averages each kind of bond's median. The formation energy is from the elements' crystals and molecules, whose runs had their own cutoff and k-meshes, with no correction. The electrons' responses are plain r²SCAN's. The spectrum is of independent electrons on a finer mesh, with the empty bands raised by HSE06's shift. Tauc's line is fitted where α is 30,000 to 200,000 per cm, and no gap is given where it ends well below the cells' lowest transitions. The index is at 633 nm, from ε∞ in a finite field, with that spectrum's dispersion.", "check_against_measurements": {"summary": "Against measurements on dense films and bulk glasses of oxides and oxynitrides, this method's mean error, and its root-mean-square error in a change, were: density 1% low and 5% (45 cases); Young's modulus 18% low and 21% (29 cases); index 1% high and 3% (34 cases); dielectric constant κ 3% low and 37% (76 cases); Tauc gap 13% low and 23% (31 cases, and 1 with no value). Over amorphous materials of all sorts, they were 1% high and 2% for 50 bond lengths, and 1% high and 13% for 53 coordination numbers. No formation energy or thermal conductivity was compared.", "properties": {"density": {"bar": "met", "least_change_taken_as_resolved": "12%"}, "Young's modulus": {"bar": "missed, with an error in a change of 21% (23% among films), against a bar of 11% and 64% for predicting no change", "least_change_taken_as_resolved": "26%"}, "refractive index": {"bar": "missed, with an error in a change of 4.1% among films, against a bar of 3.5% and 19% for predicting no change", "least_change_taken_as_resolved": "7%"}, "dielectric constant κ": {"bar": "missed, with an error in a change of 37% (45% among films), against a bar of 15% and 90% for predicting no change", "least_change_taken_as_resolved": "57%"}, "Tauc gap": {"bar": "missed, with an error in a change of 23%, against a bar of 9% and 39% for predicting no change", "least_change_taken_as_resolved": "26%"}, "mean bond length": {"bar": "missed, with an error in a change of 2.7% among films, against a bar of 2% and 22% for predicting no change", "least_change_taken_as_resolved": "4%"}, "mean coordination number": {"bar": "missed, with an error in a change of 13% (15% among films), against a bar of 10% and 69% for predicting no change", "least_change_taken_as_resolved": "17%"}}}, "atoms_in_the_cell": {"Hf": 20, "La": 3, "Nb": 7, "O": 68, "Y": 4}, "density_g_per_cm3": 7.546, "youngs_modulus_gpa": 107.794, "mean_coordination": 6.294, "mean_bond_length_angstrom": 2.144, "formation_energy_ev_per_atom": -3.561, "bulk_modulus_gpa": 83.921, "shear_modulus_gpa": 41.913, "failures": [], "structure_from_the_learned_potential": {"cubic_cell_side_angstrom": 11.038, "positions_angstrom": {"Hf": [[4.519, 1.717, 3.368], [2.771, 1.027, 0.398], [6.144, 4.602, 3.618], [10.212, 0.814, 10.224], [7.168, 0.041, 7.945], [2.87, 4.103, 6.754], [8.579, 3.683, 1.568], [5.369, 7.768, 2.872], [2.39, 10.434, 3.357], [9.988, 3.042, 7.714], [1.615, 3.62, 9.914], [1.657, 9.662, 9.415], [0.588, 2.187, 2.594], [9.697, 8.87, 7.701], [3.962, 9.623, 6.126], [8.389, 6.797, 2.371], [3.76, 6.584, 8.79], [0.802, 0.094, 6.101], [6.147, 2.973, 6.589], [4.002, 0.981, 8.422]], "La": [[7.341, 10.342, 4.595], [5.168, 4.815, 0.32], [7.927, 6.153, 9.106]], "Nb": [[7.398, 2.662, 9.692], [8.852, 5.667, 5.433], [2.476, 5.015, 3.379], [2.809, 8.201, 1.031], [0.337, 6.333, 8.188], [10.311, 9.954, 1.971], [7.58, 9.245, 10.795]], "O": [[7.706, 3.687, 7.998], [9.158, 10.228, 0.233], [9.801, 8.129, 1.75], [8.522, 1.995, 0.234], [3.903, 0.187, 4.558], [4.448, 7.265, 1.047], [3.503, 10.73, 9.885], [1.293, 3.484, 7.856], [3.286, 4.925, 9.915], [2.105, 6.471, 4.409], [7.685, 4.356, 10.619], [0.831, 5.542, 9.924], [3.016, 8.046, 10.021], [5.611, 6.348, 9.412], [2.623, 3.809, 4.825], [10.418, 6.875, 6.519], [1.825, 6.717, 1.613], [8.748, 1.411, 8.656], [7.281, 8.23, 3.293], [6.193, 0.699, 3.203], [0.911, 8.825, 0.087], [3.167, 2.267, 9.75], [9.509, 5.441, 1.227], [2.468, 10.924, 7.41], [7.723, 8.926, 8.881], [5.988, 1.845, 8.37], [9.643, 6.859, 4.115], [0.832, 0.733, 4.21], [7.892, 6.851, 6.687], [0.705, 9.275, 3.036], [4.566, 5.136, 7.144], [9.728, 2.616, 2.685], [9.744, 4.156, 5.879], [6.31, 9.633, 1.06], [6.923, 0.075, 10.001], [4.034, 2.475, 6.949], [5.378, 8.79, 4.98], [10.49, 10.308, 8.809], [8.202, 4.985, 3.511], [5.345, 3.027, 4.658], [0.954, 4.196, 2.809], [6.919, 4.785, 5.59], [10.994, 0.625, 1.305], [2.546, 1.357, 2.621], [0.935, 8.287, 8.058], [2.136, 9.463, 5.226], [3.531, 8.681, 2.904], [5.861, 2.62, 10.662], [9.989, 7.408, 9.275], [5.232, 10.626, 7.374], [4.529, 1.456, 1.319], [1.506, 2.705, 0.705], [7.129, 1.326, 6.169], [1.139, 0.475, 10.123], [10.682, 2.745, 9.667], [6.44, 6.052, 2.055], [10.757, 1.547, 6.723], [10.641, 9.584, 6.004], [9.135, 10.567, 3.14], [8.236, 9.933, 6.709], [2.108, 5.958, 7.508], [7.838, 7.458, 0.231], [2.65, 10.207, 1.291], [9.969, 5.046, 8.252], [4.127, 7.966, 7.253], [6.688, 3.279, 2.119], [5.012, 6.256, 4.173], [4.109, 4.32, 2.543]], "Y": [[0.516, 7.88, 4.841], [10.965, 6.85, 0.361], [5.702, 6.793, 6.177], [6.546, 0.897, 1.058]]}}, "structure_relaxed_by_dft": {"cubic_cell_side_angstrom": 11.019, "positions_angstrom": {"Hf": [[4.47, 1.762, 3.376], [2.752, 1.034, 0.406], [6.139, 4.611, 3.622], [10.188, 0.806, 10.203], [7.148, 0.064, 7.937], [2.852, 4.103, 6.687], [8.555, 3.682, 1.572], [5.388, 7.792, 2.85], [2.394, 10.423, 3.357], [9.986, 3.03, 7.685], [1.607, 3.602, 9.882], [1.66, 9.656, 9.375], [0.567, 2.18, 2.605], [9.662, 8.843, 7.685], [3.963, 9.617, 6.118], [8.385, 6.794, 2.361], [3.755, 6.573, 8.772], [0.791, 0.047, 6.091], [6.1, 3.019, 6.604], [3.991, 0.985, 8.411]], "La": [[7.362, 10.382, 4.598], [5.16, 4.795, 0.325], [7.925, 6.136, 9.106]], "Nb": [[7.373, 2.657, 9.684], [8.876, 5.644, 5.421], [2.454, 5.017, 3.339], [2.801, 8.19, 1.04], [0.346, 6.312, 8.16], [10.325, 9.926, 1.947], [7.534, 9.246, 10.779]], "O": [[7.664, 3.7, 8.002], [9.13, 10.209, 0.228], [9.795, 8.114, 1.725], [8.512, 1.991, 0.234], [3.869, 0.214, 4.576], [4.441, 7.26, 1.033], [3.5, 10.713, 9.879], [1.26, 3.508, 7.807], [3.284, 4.919, 9.896], [2.117, 6.393, 4.487], [7.647, 4.349, 10.627], [0.834, 5.521, 9.902], [3.004, 8.036, 9.999], [5.611, 6.318, 9.365], [2.625, 3.744, 4.762], [10.448, 6.777, 6.467], [1.826, 6.687, 1.659], [8.726, 1.412, 8.64], [7.302, 8.234, 3.29], [6.139, 0.719, 3.231], [0.921, 8.808, 0.095], [3.152, 2.265, 9.737], [9.502, 5.428, 1.213], [2.447, 10.879, 7.424], [7.699, 8.914, 8.873], [5.962, 1.859, 8.367], [9.653, 6.836, 4.086], [0.818, 0.715, 4.204], [7.933, 6.867, 6.685], [0.73, 9.236, 3.018], [4.583, 5.09, 7.083], [9.683, 2.586, 2.688], [9.757, 4.114, 5.84], [6.265, 9.61, 1.087], [6.891, 0.098, 9.998], [3.989, 2.469, 6.944], [5.392, 8.811, 4.967], [10.473, 10.276, 8.794], [8.198, 4.974, 3.494], [5.338, 3.049, 4.672], [0.917, 4.199, 2.805], [6.937, 4.8, 5.589], [10.997, 0.627, 1.289], [2.52, 1.358, 2.61], [0.923, 8.257, 8.024], [2.13, 9.443, 5.222], [3.53, 8.665, 2.909], [5.835, 2.608, 10.651], [9.985, 7.384, 9.25], [5.216, 10.609, 7.379], [4.51, 1.478, 1.33], [1.483, 2.719, 0.704], [7.095, 1.355, 6.183], [1.14, 0.471, 10.101], [10.671, 2.727, 9.638], [6.438, 6.06, 2.046], [10.74, 1.506, 6.724], [10.604, 9.519, 5.98], [9.137, 10.545, 3.108], [8.22, 9.939, 6.709], [2.137, 5.948, 7.498], [7.839, 7.469, 0.237], [2.653, 10.192, 1.296], [9.94, 5.026, 8.238], [4.125, 7.948, 7.229], [6.667, 3.271, 2.121], [5.031, 6.273, 4.162], [4.107, 4.305, 2.546]], "Y": [[0.538, 7.846, 4.824], [10.958, 6.822, 0.354], [5.721, 6.803, 6.165], [6.529, 0.913, 1.098]]}}, "run_times": ["melt and quench on the learned potential PET-MAD-S 1.6 (with VASP's single points, to correct its pressure), 6 runs (98 to 102 atoms): 9,888 to 12,669 s each on 4 vCPUs (AMD EPYC).", "r²SCAN+rVV10 relaxation in VASP, 6 runs (98 to 102 atoms): 501 to 990 s each on 16 vCPUs (AMD EPYC, Intel Xeon).", "r²SCAN response to a field in VASP, 4 runs (98 to 102 atoms): 2,130 to 3,770 s each on 16 vCPUs (AMD EPYC, Intel Xeon).", "r²SCAN+rVV10 force constants in VASP, 4 runs (98 to 102 atoms): 706 to 1,027 s each on 16 vCPUs (AMD EPYC, Intel Xeon).", "r²SCAN+rVV10 elastic constants in VASP, 6 runs (98 to 102 atoms): 1,049 to 4,305 s each on 16 vCPUs (AMD EPYC, Intel Xeon).", "HSE06 levels in VASP, 4 runs (98 to 102 atoms): 211 to 419 s each on 16 vCPUs (AMD EPYC, Intel Xeon).", "r²SCAN optical spectrum in VASP, 4 runs (98 to 102 atoms): 816 to 1,978 s each on 16 vCPUs (AMD EPYC, Intel Xeon)."]}